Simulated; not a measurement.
{"formula": "V5Ir", "space_group": "Cmmm", "property": "barrier to an atom's migration", "of": {"atom": "V", "mechanism": "vacancy", "path": "the easiest that leads in all three directions"}, "method": {"name": "r²SCAN in a supercell, on paths from nudged elastic bands in the learned potential PET-MAD", "program": "The DFT code, with UPET 0.3.1 and ASE 3.30 for the paths", "known_error": "For vacancies in eight pure metals in our tests, plain r²SCAN missed measured barriers by 0.12 eV on average."}, "notes": ["The barrier is the least energy, above the lowest form of one isolated vacancy, at which the hops that were found join into one network in three directions. The energy to make the vacancy, its binding to other defects, and zero-point motion are left out.", "The supercell has 54 atoms and repeats every 8.9 Å, with the crystal's lattice held. The vacancy is neutral, since the crystal is a metal.", "The potential's own figures and the size corrections come from structures that the learned potential PET-MAD relaxed and DFT didn't. The potential was trained on r²SCAN.", "Each energy has its own size correction, for the strain between the defect and its periodic copies, which the potential finds in a cell of 324 atoms.", "An element's sites are numbered in the order in which the structure lists them.", "The search follows a limited number of forms and hops, and can miss a lower path.", "Fixed settings of the search for hops, unless a run says otherwise: BFGS relaxes the defect's forms to 0.015 eV/Å or for 150 steps, whichever comes first. Each hop is first relaxed halfway along, in up to 5 of the roomiest ways past the atoms in between. Only hops that may bear on a barrier, and a few more, get a band, by one of those ways. Another way gets one only if its middle lies below that band's top, so a lower way can be missed. A band starts with 5 to 9 images between its ends, and has springs of 1 eV/Å² and the improved tangent. FIRE moves it to 0.3 eV/Å or for 25 steps, and then, with its top image climbing and looser limits for the others, to 0.04 eV/Å or for 80 steps. A band that passes a resting place is split there. A top image that hasn't settled is then moved on its own, by BFGS. A hop is given up if its ends relax to other places, if over 0.12 eV/Å is left on its top image, or if an atom jumps over 2.2 Å between images. In a larger cell BFGS relaxes each form and saddle to 0.01 eV/Å or for 110 steps, with a saddle kept from moving along its unstable mode, or along its band if none is found. It counts as lost there if its fastest atom's distance to one of its 4 nearest neighbours changes by over 0.3 Å. Any band still running 120 minutes into the search is stopped, and so is any relaxation at 180 minutes.", "Fixed settings of the denser bands in PET-MAD: up to 12 hops that still have no saddle, and may decide the easiest path or the barrier that was asked for, get such bands from two starts, and keep the lower. Those have 7 to 35 images between their ends, whatever number the run has set, and springs of 5 eV/Å². FIRE moves them whole for up to 250 steps, and only then do their top images climb, by BFGS. They are given up 220 minutes into the search, and in this potential the search's other two limits on time are 180 minutes longer than usual.", "Fixed settings of DFT's correction of a hop: it takes up to 10 quasi-Newton steps, which start from the potential's force constants and move no atom over 0.2 Å. They end once the next is predicted to change the energy by under 0.02 eV, or 0.06 after the last that is allowed, and that change is added. A saddle whose first forces reach 0.15 eV/Å (rms) is also tested by a step off it, if any step is left.", "The values leave out spin–orbit coupling."], "caution": "Some of these results are doubtful; see the notes after them.", "structure": {"cell": {"a": 4.297, "b": 12.512, "c": 2.956}, "sites": [["V", "2a", 0, 0, 0], ["V", "4i", 0, 0.3294, 0], ["V", "4j", 0, 0.1658, 0.5], ["Ir", "2c", 0.5, 0, 0.5]], "relaxed_in": "r²SCAN", "starting_structure": "a calculated one from the Alexandria database"}, "values": {"barrier_in_all_three_directions_eV": 1.28, "hops_calculated_in_DFT": [{"between": "V3 and V2", "length_Å": 2.52, "direction": "in the bc plane", "saddle_above_the_lowest_form_eV": 1.07}, {"between": "V3 and V2", "length_Å": 2.61, "direction": "along ⟨101⟩", "saddle_above_the_lowest_form_eV": 1.28}], "neighbours_of_the_moving_atom": {"at_the_limiting_saddle": "5 V at 2.44 to 2.61 Å and 1 Ir at 2.61 Å", "nearest_other_atom_there": "V at 2.90 Å", "nearest_V_there_had_they_not_moved": "2.35 to 2.56 Å", "nearest_V_when_it_is_on_its_lattice_site": "8 at 2.52 to 2.93 Å"}, "size_correction_in_the_barrier_eV": -0.01, "by_the_learned_potential_alone": {"barrier_in_all_three_directions_eV": 1.36, "energies_along_the_limiting_hop_without_size_correction_eV": [0.53, 0.78, 1.23, 1.36, 1.29, 0.95, 0.75], "limiting_hop_bows_by_Å": 0.0}}, "ground_state": {"method": "r²SCAN", "program": "dft", "energy_above_hull_meV_per_atom": 40, "magnetic_order": "none"}, "notes_on_the_results": {"notes": ["As the potential relaxes it, without DFT, the vacancy is lowest at V1. It is 0.52 eV higher at V3 and 0.75 eV higher at V2.", "The path also needs 1 other kind of hop, with a lower saddle, which this calculation left to the potential. Only hops between V's own sites were tried, though in an alloy a path through another element's may be lower.", "On the potential's vacancy and saddle, r²SCAN found forces of 0.13 eV/Å (rms). Relaxing them in r²SCAN moved atoms by up to 0.13 Å. That took 1 step for the vacancy and 1 step for the saddle.", "Of 9 candidate hops, the potential has a finished band for 3. With no correction for the cell's size, it has the limiting hop's top at 1.36 eV. The lowest hop that this calculation left to the potential is one from V1 to V3, of 2.55 Å in the bc plane, with its top at 1.04 eV. Those with no finished band include one from V1 to V1, of 2.96 Å along c, whose roughly relaxed middle lies at 2.61 eV.", "The easiest path, which crosses the crystal along c, takes 0.81 eV, by a calculation that rests partly on structures which only the potential relaxed.", "In the supercell the potential has 1.04 eV for the saddle that limits its own easiest path, and on the same structures, with no atom moved, a second potential, PET-OMat, has 0.84 eV."]}, "run_times": {"this_property": ["The learned potential PET-MAD, relaxations and nudged elastic bands for a vacancy's hops, then single points of the smaller cell in PET-OMat (53 atoms, at least 3 paths, minima and saddles relaxed again with 323 atoms): 2.8 min on 16 vCPUs (AMD EPYC).", "The learned potential PET-MAD, finite-difference Hessian to precondition DFT's steps, 3 runs (53 atoms): 36 to 56 s each on 4 vCPUs (AMD EPYC), summing to 2.1 min.", "r²SCAN single point, 7 runs (53 atoms, 96 k-points): 24 s to 1.8 min each on 16 vCPUs, summing to 8.5 min.", "Together these used 3.2 vCPU-hours."]}}